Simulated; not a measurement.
{"layers_of": "CO", "formula": "CO", "series": "Only the coverage changes.", "face": "η₂-CuAl(001)", "about": "Part of a network of reactions for the thermal atomic layer deposition of CuAl on itself. The slab was cut from the crystal at rev-vdW-DF2's lattice (a = 12.064, b = 4.085, c = 6.914 Å), and is 11.3 Å thick, with its lowest 70% of atoms held and Al and Cu outermost. That cell is monoclinic, with β = 124.9°. In rev-vdW-DF2 it had the lowest surface energy of 43 endings of 6 low-index faces that aren't polar, each in its smallest cell, at chemical potentials midway between those of the film's equilibria with its two neighbouring solids. In rev-vdW-DF2's tests of this slab with Cl, CO and an adatom, a finer k-mesh than the energies' moved an energy of adsorption by up to 0.02 eV (1.6%), a wider cell (where the site was the same) by 0.01 eV (1.1%), and more held layers by 0.05 eV (3.6%), where the percentages are of those energies' mean size. The film is taken to be this form of the crystal, though it may grow in another, or be amorphous.", "method": "Plane-wave PAW DFT in our DFT code. rev-vdW-DF2 made the structures and vibrations, from starts that learned potentials proposed, and r²SCAN+rVV10, optB88-vdW and RPBE are single points on those structures. optB88-vdW is close kin to rev-vdW-DF2, so their agreement shows little. RPBE has no dispersion, so it binds large fragments too weakly, to the slab and to each other. A star marks what is adsorbed. Energies are electronic, with no zero-point energy unless they say so. PET-MAD ran with D3 dispersion. The slab is Al60Cu55, with its lowest 80 atoms held, in a cell of 1.23 nm² by 30 Å, with a dipole correction. Its k-mesh is 2×2 shifted for structures and 3×3 shifted for energies, which are extrapolated from a Gaussian smearing of 0.2 eV. Each energy had a search for lower electronic states. rev-vdW-DF2's also tested for a magnet, and the other methods have spin only where it found one. Each layer is the lowest that was found with every copy whole and touching the slab, and with no atom of the slab over about 1.8 Å from its site. It has to repeat with the cell, so an order that doesn't fit is missed. Copies may not come within bonding distance, of about 1.25 single bonds, except by metal, Si or B atoms, or as bare P. Nothing here tests a layer against breaking up, or against a compound of the film.", "known_errors": ["Against 9 binding energies of H, O and small molecules on Ru, Rh and Ir, derived from measurements, the mean absolute error was 0.33 eV (29% of the mean size) in rev-vdW-DF2, 0.49 (43%) in r²SCAN+rVV10, 0.33 (29%) in optB88-vdW and 0.29 (25%) in RPBE. In rev-vdW-DF2, all of them were too strong. RPBE's error is mostly that of NH₃ and two alkanes, which it binds too weakly or not at all. In rev-vdW-DF2, 7 differences between them of over 0.2 eV (0.61 on average) were 25% off, and 100% had the right sign. So rev-vdW-DF2 missed our pass mark (0.2 eV and 25%, with differences under 50% off and 85% right in sign). Trends between faces are barely tested. No measured case had a halogen, a precursor or a large ligand, or was on Mo or a compound.", "Against the 7 densest layers seen in vacuum on Ru and Rh, the mean absolute error was 0.10 of a layer (17% of the mean size) in rev-vdW-DF2, 0.14 (23%) in r²SCAN+rVV10, 0.10 (17%) in optB88-vdW and 0.08 (14%) in RPBE. Ours end where one more molecule binds by under 30 kT, partly at assumed temperatures, and Cl's and Br's were 56% and 31% too dense in rev-vdW-DF2, though slow sticking may limit the measured ones. Against 2 measured falls of binding with coverage on Ru, the mean absolute error was 0.18 eV (41% of the mean size) in rev-vdW-DF2, 0.15 (34%) in r²SCAN+rVV10, 0.18 (40%) in optB88-vdW and 0.07 (16%) in RPBE. So rev-vdW-DF2 met our pass mark (20% in the layers, and 0.2 eV and 50% in the falls). No measured case was of a large ligand, or on Mo or a compound.", "For 42 random fragments and faces, a search twice as long from another seed differed by 0.010 eV a copy on average over 216 counts (4% of their mean change with coverage), and 0.24 at worst, where no atom of the slab had moved by over 0.8 Å. Where one had, it was 0.037 eV a copy on average over 69 counts (11% of their mean change with coverage), and 0.23 at worst.", "In 54 random cases with no spin in the narrower cells, VASP's r²SCAN+rVV10 gave the changes in a copy's mean energy with coverage within 0.011 eV of this program's on average (2.4% of their mean size), and 0.05 eV at worst."], "search": "At each count the learned potential PET-MAD began 80 to 96 relaxations, of ordered and random arrangements and of changes to the lowest. Another learned potential also ranked the lowest, with short anneals. DFT relaxed up to 5 of each count, and a lower one may exist.", "reaction": "CO(g) → CO*", "how_to_read": "A further copy's energy is the mean for those added since the row before. Structures have z from the clean slab's highest atom. Only the last listed copy vibrates, with everything else still, and it needn't be a typical one.", "clean_face_in_rev-vdW-DF2": {"sides_Å": [[11.86, 0.0], [-5.73, 10.39]], "repeats_of_its_smallest_cell": 5, "work_function_eV": 4.09, "highest_atoms_Å": "Cu -0.30 7.53 -1.24; Cu -3.82 9.61 -1.24; Cu 3.22 5.45 -1.24; Cu 6.74 3.37 -1.24; Cu 10.25 1.30 -1.24; Cu 7.70 0.99 -1.13; Cu 4.18 3.06 -1.13; Cu 5.49 9.30 -1.13; Cu -2.85 7.22 -1.13; Cu 0.66 5.14 -1.13; Al -1.62 9.31 -0.19; Al 0.59 1.00 -0.19; Al 1.90 7.24 -0.19; Al 5.42 5.16 -0.19; Al 8.94 3.08 -0.19; Cu 0.84 9.46 -0.05; Cu 3.05 1.15 -0.05; Cu 4.36 7.38 -0.05; Cu 7.88 5.30 -0.05; Cu -0.47 3.23 -0.05; Al 5.52 1.32 0.00; Al 2.00 3.39 0.00; Al 3.31 9.63 0.00; Al 6.83 7.55 0.00; Al -1.51 5.47 0.00"}, "layers": [{"copies": 1, "per_nm²": 0.8, "each_further_copy_eV": {"rev-vdW-DF2": -0.77, "r²SCAN+rVV10": -0.79, "optB88-vdW": -0.8, "RPBE": -0.46, "range": "0.34 eV, 48% of their mean size (0.03 eV without RPBE)", "signs": "agree"}, "in_rev-vdW-DF2": {"copies_by_their_bonds": {"C to 1 Al": 1}, "bonds_to_the_slab_Å": {"C–Al": "2.01"}, "mean_bader_charge_e": -0.43, "work_function_eV": 4.16, "largest_move_of_a_slab_atom_Å": 0.22, "the_last_copy's_wavenumbers_cm-1": "34 43 276 291 311 1973", "structure_Å": "C 8.57 2.46 1.91; O 8.45 2.25 3.04"}}, {"copies": 5, "per_nm²": 4.1, "each_further_copy_eV": {"rev-vdW-DF2": -0.7, "r²SCAN+rVV10": -0.77, "optB88-vdW": -0.71, "RPBE": -0.35, "range": "0.42 eV, 66% of their mean size (0.07 eV without RPBE)", "signs": "agree"}, "mean_of_all_copies_eV": {"rev-vdW-DF2": -0.72, "r²SCAN+rVV10": -0.77, "optB88-vdW": -0.73, "RPBE": -0.37}, "in_rev-vdW-DF2": {"copies_by_their_bonds": {"C to 1 Al": 3, "C to 1 Cu": 2}, "bonds_to_the_slab_Å": {"C–Al": "2.02", "C–Cu": "1.86"}, "to_the_nearest_other_copy_Å": "3.17 to 3.21", "mean_bader_charge_e": -0.35, "work_function_eV": 4.44, "largest_move_of_a_slab_atom_Å": 0.27, "the_last_copy_is_bonded": "C to 1 Al", "the_last_copy's_wavenumbers_cm-1": "43 61 270 283 304 1960", "structure_Å": "C -0.52 3.17 2.02; O -0.51 3.20 3.17; C 4.27 7.34 2.03; O 4.24 7.37 3.18; C 2.53 12.79 1.86; O 2.29 12.62 2.98; C 0.20 0.09 1.85; O 0.04 -0.25 2.93; C 5.16 4.27 1.87; O 5.14 3.97 2.98"}}, {"copies": 7, "per_nm²": 5.7, "each_further_copy_eV": {"rev-vdW-DF2": -0.65, "r²SCAN+rVV10": -0.75, "optB88-vdW": -0.66, "RPBE": -0.35, "range": "0.40 eV, 66% of their mean size (0.10 eV without RPBE)", "signs": "agree"}, "mean_of_all_copies_eV": {"rev-vdW-DF2": -0.7, "r²SCAN+rVV10": -0.77, "optB88-vdW": -0.71, "RPBE": -0.37}, "in_rev-vdW-DF2": {"copies_by_their_bonds": {"C to 1 Al": 4, "C to 1 Cu": 3}, "bonds_to_the_slab_Å": {"C–Al": "2.01 to 2.02", "C–Cu": "1.86"}, "to_the_nearest_other_copy_Å": "3.26 to 3.47", "mean_bader_charge_e": -0.35, "work_function_eV": 4.46, "largest_move_of_a_slab_atom_Å": 0.24, "the_last_copy_is_bonded": "C to 1 Al", "the_last_copy's_wavenumbers_cm-1": "23 57 272 286 301 1952", "structure_Å": "C 7.09 8.33 1.91; O 7.15 8.73 2.99; C 7.91 5.16 2.03; O 8.01 5.11 3.18; C -0.52 3.16 2.05; O -0.52 3.19 3.20; C 6.03 1.97 1.91; O 6.31 2.26 2.99; C 1.46 6.47 1.88; O 1.27 6.15 2.97; C 2.89 1.10 2.03; O 2.80 1.14 3.18; C 3.79 10.34 1.92; O 4.03 10.65 3.00"}}, {"copies": 10, "per_nm²": 8.1, "each_further_copy_eV": {"rev-vdW-DF2": -0.72, "r²SCAN+rVV10": -0.78, "optB88-vdW": -0.75, "RPBE": -0.23, "range": "0.55 eV, 89% of their mean size (0.06 eV without RPBE)", "signs": "agree"}, "mean_of_all_copies_eV": {"rev-vdW-DF2": -0.7, "r²SCAN+rVV10": -0.77, "optB88-vdW": -0.72, "RPBE": -0.33}, "in_rev-vdW-DF2": {"copies_by_their_bonds": {"C to 1 Al": 6, "C to 1 Cu": 4}, "bonds_to_the_slab_Å": {"C–Al": "2.01 to 2.02", "C–Cu": "1.86"}, "to_the_nearest_other_copy_Å": "3.03 to 3.34", "mean_bader_charge_e": -0.36, "work_function_eV": 4.73, "largest_move_of_a_slab_atom_Å": 0.3, "the_last_copy_is_bonded": "C to 1 Cu", "the_last_copy's_wavenumbers_cm-1": "79 89 327 328 331 1949", "structure_Å": "C -1.67 8.40 1.89; O -1.59 8.06 2.99; C 1.27 6.44 1.84; O 1.04 6.16 2.93; C 7.94 5.15 2.02; O 8.02 5.11 3.17; C -0.53 3.19 2.04; O -0.53 3.24 3.19; C 7.13 8.40 1.85; O 7.15 8.82 2.92; C 4.70 4.38 1.85; O 4.38 4.17 2.93; C 2.91 1.13 2.04; O 2.85 1.20 3.19; C 3.66 10.46 1.86; O 3.77 10.86 2.93; C 6.22 1.74 1.89; O 6.62 1.88 2.96; C 4.25 7.37 1.98; O 4.23 7.41 3.13"}}, {"copies": 12, "per_nm²": 9.7, "each_further_copy_eV": {"rev-vdW-DF2": -0.7, "r²SCAN+rVV10": -0.74, "optB88-vdW": -0.81, "RPBE": -0.13, "range": "0.68 eV, 114% of their mean size (0.11 eV without RPBE)", "signs": "agree"}, "mean_of_all_copies_eV": {"rev-vdW-DF2": -0.7, "r²SCAN+rVV10": -0.77, "optB88-vdW": -0.74, "RPBE": -0.29}, "in_rev-vdW-DF2": {"copies_by_their_bonds": {"C to 1 Al": 10, "C to 1 Cu": 2}, "bonds_to_the_slab_Å": {"C–Al": "2.00 to 2.02", "C–Cu": "1.86"}, "to_the_nearest_other_copy_Å": "2.95 to 3.16", "mean_bader_charge_e": -0.41, "work_function_eV": 4.94, "largest_move_of_a_slab_atom_Å": 0.27, "the_last_copy_is_bonded": "C to 1 Al", "the_last_copy's_wavenumbers_cm-1": "49 101 273 298 311 1956", "structure_Å": "C 1.75 6.96 1.98; O 1.79 7.01 3.13; C 6.92 8.17 1.99; O 6.87 8.37 3.12; C 3.42 9.79 2.04; O 3.39 9.73 3.19; C 1.82 3.77 1.99; O 1.63 3.85 3.12; C 7.79 5.27 1.98; O 7.77 5.29 3.14; C 0.09 0.87 1.94; O -0.06 1.00 3.07; C 6.00 1.79 1.98; O 6.18 1.91 3.11; C -1.74 8.58 1.95; O -1.70 8.38 3.08; C 9.06 2.57 1.94; O 9.25 2.50 3.07; C -1.08 5.49 1.99; O -0.91 5.35 3.12; C 3.07 1.05 1.98; O 3.10 1.03 3.14; C 4.82 4.80 1.95; O 4.61 4.81 3.09"}}, {"copies": 15, "per_nm²": 12.2, "each_further_copy_eV": {"rev-vdW-DF2": -0.23, "r²SCAN+rVV10": -0.34, "optB88-vdW": -0.21, "RPBE": 0.58, "range": "0.92 eV, 271% of their mean size (0.13 eV without RPBE)", "signs": "differ, but only by RPBE's"}, "mean_of_all_copies_eV": {"rev-vdW-DF2": -0.61, "r²SCAN+rVV10": -0.68, "optB88-vdW": -0.63, "RPBE": -0.12}, "in_rev-vdW-DF2": {"copies_by_their_bonds": {"C to 1 Al": 10, "C to 1 Cu": 5}, "bonds_to_the_slab_Å": {"C–Al": "2.00", "C–Cu": "1.86"}, "to_the_nearest_other_copy_Å": "2.79 to 2.87", "mean_bader_charge_e": -0.39, "work_function_eV": 5.28, "largest_move_of_a_slab_atom_Å": 0.34, "the_last_copy_is_bonded": "C to 1 Al", "the_last_copy's_wavenumbers_cm-1": "147 152 283 318 337 1944", "structure_Å": "C 0.22 0.39 1.96; O 0.20 0.36 3.11; C 1.52 6.62 1.96; O 1.50 6.59 3.11; C 3.59 10.11 1.98; O 3.61 10.14 3.13; C 3.01 1.08 1.93; O 3.01 1.09 3.08; C 7.82 5.24 1.93; O 7.82 5.25 3.08; C 7.11 8.03 1.98; O 7.12 8.07 3.13; C 5.04 4.54 1.96; O 5.01 4.51 3.11; C -1.99 8.69 1.96; O -2.01 8.66 3.11; C 5.80 1.80 1.98; O 5.81 1.83 3.13; C 0.80 9.39 1.93; O 0.80 9.41 3.08; C 4.31 7.31 1.93; O 4.31 7.33 3.08; C -1.24 5.95 1.98; O -1.23 5.98 3.13; C -0.52 3.16 1.93; O -0.52 3.17 3.08; C 2.27 3.87 1.98; O 2.29 3.90 3.13; C 8.56 2.46 1.96; O 8.54 2.44 3.11"}}, {"copies": 16, "per_nm²": 13.0, "mean_of_all_copies_eV": {"rev-vdW-DF2": -0.51, "r²SCAN+rVV10": -0.57, "optB88-vdW": -0.54, "RPBE": 0.01}, "in_rev-vdW-DF2": {"copies_by_their_bonds": {"C to 1 Al": 8, "C to 1 Cu": 4, "C to 2 Al": 2, "C to 1 Al and 1 Cu": 2}, "bonds_to_the_slab_Å": {"C–Al": "2.00 to 2.34", "C–Cu": "1.85 to 2.03"}, "to_the_nearest_other_copy_Å": "2.50 to 2.93", "mean_bader_charge_e": -0.46, "work_function_eV": 5.71, "largest_move_of_a_slab_atom_Å": 1.19, "the_last_copy_is_bonded": "C to 1 Al", "the_last_copy's_wavenumbers_cm-1": "133 156 277 322 336 1947", "structure_Å": "C 12.18 0.35 1.89; O 12.13 0.24 3.03; C -1.42 7.84 1.84; O -1.35 7.93 3.01; C 10.95 2.97 1.84; O 10.77 2.76 2.96; C 0.55 10.01 1.77; O 0.50 10.22 2.90; C 3.26 0.50 1.79; O 3.31 0.30 2.92; C 3.49 10.14 1.89; O 3.53 10.28 3.03; C 0.11 5.45 2.39; O 0.10 5.40 3.54; C 8.07 2.46 1.86; O 7.92 2.46 3.00; C 6.45 5.18 1.64; O 6.58 5.27 2.81; C 1.96 3.15 2.08; O 1.89 2.86 3.19; C 7.61 8.06 1.91; O 7.73 8.05 3.05; C 5.19 2.70 1.86; O 5.15 2.59 3.03; C 9.20 5.33 1.62; O 9.09 5.25 2.79; C 3.68 5.08 2.38; O 3.69 5.12 3.52; C 4.72 7.54 1.84; O 4.89 7.75 2.96; C 1.82 7.34 2.04; O 1.91 7.65 3.15"}}], "denser_layers": "With 17 copies DFT's relaxations left no such layer: a copy rose out of contact with the slab (1 start); one of the slab's atoms left its site (1 start). Beyond 15 in the cell further copies are unbound against CO(g) in every method, so those rows are forced packings. A real layer may saturate well before that, or take up more by rebuilding the face further.", "whether_the_methods_agree_on_further_copies": {"margin_eV": 0.05, "on_each_member's_sign": {"agree": 5, "disagree": 1}, "on_each_pair's_order": {"agree": 5, "disagree": 4, "too_close_to_tell": 6}}, "doubts": ["Some of these results are doubtful; see the notes after them."], "notes_on_the_results": {"doubts": ["With 16 in the cell, atoms of the slab move by up to 1.2 Å, which the listed structures don't show. So those energies include a lifting of atoms or a rebuilding of the face, which wasn't searched for itself. They can lie several eV a cell above the lowest, so no further copy's energy is listed between such a row and the next."]}, "run_times": ["a search for a fragment's layers with the learned potential PET-MAD (155 atoms): 6,029 s on 16 vCPUs (AMD EPYC).", "anneals by molecular dynamics, and relaxations with a learned potential, and not DFT, 9 runs (117 to 151 atoms): 117 to 177 s each on one shared H100.", "relaxations with a learned potential, and not DFT, 9 runs (117 to 151 atoms): 1 to 7 s each on one shared H100.", "rev-vdW-DF2 relaxation of a slab in our DFT code, 36 runs (115 to 151 atoms): 85 to 2,247 s each on 16 vCPUs (AMD EPYC, Intel Xeon).", "rev-vdW-DF2 single point on a slab in our DFT code, with a search for lower electronic states, 9 runs (115 to 147 atoms): 36 to 986 s each on 16 vCPUs (AMD EPYC, Intel Xeon).", "r²SCAN+rVV10 single point on a slab in our DFT code, with a search for lower electronic states, 8 runs (115 to 147 atoms): 228 to 792 s each on 16 vCPUs (AMD EPYC, Intel Xeon).", "optB88-vdW single point on a slab in our DFT code, with a search for lower electronic states, 8 runs (115 to 147 atoms): 71 to 269 s each on 16 vCPUs (AMD EPYC, Intel Xeon).", "RPBE single point on a slab in our DFT code, with a search for lower electronic states, 8 runs (115 to 147 atoms): 49 to 131 s each on 16 vCPUs (AMD EPYC, Intel Xeon).", "rev-vdW-DF2 force constants of an adsorbate by finite differences in our DFT code, 7 runs (117 to 147 atoms): 302 to 823 s each on 16 vCPUs (AMD EPYC, Intel Xeon)."]}